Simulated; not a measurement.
{"formula": "NaBaYWO6", "space_group": "F-43m", "property": "spin–orbit splittings at the band edges", "method": {"name": "r²SCAN with spin–orbit coupling", "program": "dft", "known_error": "In our tests on 11 semiconductors with no atom heavier than tellurium, r²SCAN's split-off energies were typically 5% under the measured ones (in Carrier and Wei, arXiv:cond-mat/0403409), while its gaps are usually too narrow, and its spin splittings have had only one test against measurement (Sakano et al., arXiv:1205.3005)."}, "notes": ["The bands, and so the gap, were made self-consistent with spin–orbit coupling, with no atom moved.", "The remaining notes are on the crystal's structure and ground state.", "The gap in r²SCAN is typically 20 to 30% too narrow, by our tests."], "values": {"r²SCAN_gap_without_the_coupling_eV": 2.95, "r²SCAN_gap_with_the_coupling_eV": 2.93, "valence_top_at": "Γ", "conduction_bottom_at": "X", "valence_split_off_energy_eV": 0.017, "valence_spin_splitting_meV": 0, "conduction_spin_splitting_meV": 0, "conduction_spin_splitting_coefficient_α_eV_Å": "under 0.05"}, "structure": {"cell": {"a": 8.3}, "sites": [["Na", "4a", 0, 0, 0], ["Ba", "4b", 0.5, 0.5, 0.5], ["Y", "4c", 0.25, 0.25, 0.25], ["W", "4d", 0.75, 0.75, 0.75], ["O", "24g", 0.5186, 0.25, 0.25]], "relaxed_in": "r²SCAN", "starting_structure": "a calculated one from the Materials Project"}, "ground_state": {"method": "r²SCAN", "program": "dft", "energy_above_hull_meV_per_atom": 44, "magnetic_order": "none"}, "notes_on_the_results": {"notes": ["Without the coupling, the valence edge at Γ is a threefold level. With it, the edge there is fourfold, counting spins, and a twofold level lies 17 meV lower, which is the split-off energy.", "Without the coupling, the conduction edge isn't a threefold level that lies clear of the other bands, so it gets no split-off energy.", "Spins at the valence edge: the band's two branches lie within 1 meV of each other. At Γ the level is fourfold, or nearly, so no one linear coefficient describes it.", "Spins at the conduction edge: the band's two branches lie within 1 meV of each other. Near X they have no splitting that is linear in k, or one with a coefficient under 0.05 eV Å. The fit gives about 0.043, which is too small to be resolved here."]}, "run_times": {"this_property": ["r²SCAN+SOC single point with band energies (10 atoms, 4×4×4 k-mesh, with a search for the band edges over many further k-points): 8 s on 16 vCPUs (AMD EPYC)."]}}